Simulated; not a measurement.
{"material": "amorphous Al₃₈La₃₄Hf₂₈ oxynitride with 9% N", "family": "amorphous high-κ oxides", "design": {"base": "La", "second": "Hf", "second_percent": 28, "third": "Al", "third_percent": 38, "fourth": null, "fourth_percent": 0, "nitrogen": 9}, "nominal_atomic_percent": {"Al": 14.79, "Hf": 10.9, "La": 13.23, "N": 5.5, "O": 55.58}, "method": "One cell of this glass, which learned potentials quenched from the melt and DFT then relaxed. One cell's values scatter about the glass's. Springs kept the hot anions from pairing. So fast a quench leaves more disorder than a real glass has, and the composition may really crystallise or unmix. VASP then calculated the cells in r²SCAN+rVV10 at one k-point, without spin. A cell counts as relaxed if no force is over 0.15 eV/Å. A learned potential proposes how the ions follow a strain or a field, and directions in which it slides are pinned. That can leave one cell's modulus a fifth too high. The moduli are Voigt's averages, an upper bound. Neighbours are counted within 1.32 times the cation's usual distance to its three nearest anions, and their means are over the cations. The mean bond length averages each kind of bond's median. The formation energy is from the elements' crystals and molecules, whose runs had their own cutoff and k-meshes, with no correction. The electrons' responses are plain r²SCAN's. The spectrum is of independent electrons on a finer mesh, with the empty bands raised by HSE06's shift. Tauc's line is fitted where α is 30,000 to 200,000 per cm, and no gap is given where it ends well below the cells' lowest transitions. The index is at 633 nm, from ε∞ in a finite field, with that spectrum's dispersion.", "check_against_measurements": {"summary": "Against measurements on dense films and bulk glasses of oxides and oxynitrides, this method's mean error, and its root-mean-square error in a change, were: density 1% low and 5% (45 cases); Young's modulus 18% low and 21% (29 cases); index 1% high and 3% (34 cases); dielectric constant κ 3% low and 37% (76 cases); Tauc gap 13% low and 23% (31 cases, and 1 with no value). Over amorphous materials of all sorts, they were 1% high and 2% for 50 bond lengths, and 1% high and 13% for 53 coordination numbers. No formation energy or thermal conductivity was compared.", "properties": {"density": {"bar": "met", "least_change_taken_as_resolved": "12%"}, "Young's modulus": {"bar": "missed, with an error in a change of 21% (23% among films), against a bar of 11% and 64% for predicting no change", "least_change_taken_as_resolved": "26%"}, "refractive index": {"bar": "missed, with an error in a change of 4.1% among films, against a bar of 3.5% and 19% for predicting no change", "least_change_taken_as_resolved": "7%"}, "dielectric constant κ": {"bar": "missed, with an error in a change of 37% (45% among films), against a bar of 15% and 90% for predicting no change", "least_change_taken_as_resolved": "57%"}, "Tauc gap": {"bar": "missed, with an error in a change of 23%, against a bar of 9% and 39% for predicting no change", "least_change_taken_as_resolved": "26%"}, "mean bond length": {"bar": "missed, with an error in a change of 2.7% among films, against a bar of 2% and 22% for predicting no change", "least_change_taken_as_resolved": "4%"}, "mean coordination number": {"bar": "missed, with an error in a change of 13% (15% among films), against a bar of 10% and 69% for predicting no change", "least_change_taken_as_resolved": "17%"}}}, "known_limit": "In the comparison with measurements, five of nine films with much La or Zr had a calculated κ of 1.6 to 1.8 times the measured one, though two of LaLuO₃ had a third too little. So a rise in κ that comes from adding either may not be real.", "atoms_in_the_cell": {"Al": 15, "Hf": 11, "La": 13, "N": 6, "O": 55}, "density_g_per_cm3": 6.45, "youngs_modulus_gpa": 129.289, "mean_coordination": 5.897, "mean_bond_length_angstrom": 2.186, "formation_energy_ev_per_atom": -3.354, "static_dielectric_constant": 18.421, "refractive_index": 2.025, "tauc_gap_ev": 4.12, "bulk_modulus_gpa": 126.169, "shear_modulus_gpa": 48.634, "electronic_dielectric_constant": 3.976, "hse06_gap_between_levels_at_gamma_ev": 4.285, "failures": [], "structure_from_the_learned_potential": {"cubic_cell_side_angstrom": 11.031, "positions_angstrom": {"Al": [[8.894, 5.278, 8.217], [6.259, 9.491, 7.047], [2.141, 5.338, 1.596], [10.831, 2.653, 2.468], [8.837, 8.379, 8.062], [2.527, 1.809, 6.897], [3.208, 10.143, 7.317], [0.058, 1.38, 5.066], [5.617, 9.188, 1.726], [2.749, 8.277, 2.507], [6.186, 4.869, 9.928], [10.459, 5.963, 6.172], [10.35, 9.607, 10.005], [1.537, 7.582, 10.959], [1.127, 7.767, 8.118]], "Hf": [[8.194, 0.653, 7.291], [10.874, 6.126, 3.094], [1.912, 7.296, 5.27], [7.418, 3.488, 1.135], [10.628, 4.552, 0.378], [5.3, 2.332, 5.893], [10.78, 10.082, 2.503], [5.036, 8.837, 4.558], [3.747, 3.07, 0.538], [0.118, 9.927, 6.582], [9.554, 1.179, 0.115]], "La": [[4.575, 8.176, 9.922], [8.272, 3.801, 4.928], [8.539, 8.331, 4.619], [5.998, 0.908, 10.144], [2.937, 0.459, 3.646], [5.709, 6.114, 6.814], [2.738, 4.171, 4.45], [2.671, 4.85, 8.457], [2.196, 0.086, 10.867], [7.256, 0.412, 3.418], [5.659, 6.021, 2.38], [10.621, 2.58, 8.418], [8.444, 7.735, 0.819]], "N": [[0.77, 4.194, 2.313], [8.527, 1.444, 9.221], [7.3, 1.677, 5.771], [1.926, 6.729, 3.109], [10.788, 8.89, 8.325], [5.72, 3.333, 10.927]], "O": [[7.232, 4.917, 8.496], [10.975, 8.145, 5.459], [7.176, 5.403, 0.304], [0.548, 8.958, 0.035], [6.131, 4.213, 5.707], [10.944, 0.257, 9.905], [6.675, 9.804, 5.342], [8.743, 8.73, 9.808], [9.368, 6.017, 4.601], [0.043, 1.021, 1.829], [9.688, 4.376, 6.875], [0.771, 6.237, 0.699], [1.861, 9.832, 2.198], [3.739, 4.691, 2.181], [9.425, 5.632, 1.663], [11.022, 2.709, 10.656], [2.972, 8.882, 4.421], [6.055, 7.727, 0.657], [7.192, 9.009, 2.588], [1.677, 0.156, 7.159], [10.222, 0.945, 6.552], [6.146, 7.137, 4.654], [4.598, 9.011, 6.683], [6.882, 3.938, 2.904], [0.893, 6.252, 7.265], [2.479, 4.489, 10.935], [2.029, 8.721, 6.896], [8.896, 9.749, 6.823], [5.084, 10.183, 0.376], [9.167, 6.777, 7.302], [7.521, 1.38, 1.054], [0.712, 5.486, 4.95], [3.692, 3.361, 6.697], [9.476, 10.252, 0.817], [3.676, 1.701, 10.137], [5.091, 10.43, 3.217], [4.496, 2.276, 4.164], [3.997, 0.721, 6.577], [9.219, 10.441, 3.754], [4.551, 8.051, 2.689], [3.045, 7.826, 0.736], [4.827, 5.77, 9.177], [3.422, 9.994, 9.07], [0.612, 10.852, 4.446], [9.92, 5.003, 9.591], [2.177, 7.192, 9.377], [1.77, 2.765, 8.184], [10.169, 8.077, 2.677], [9.411, 3.041, 1.376], [6.966, 8.083, 7.787], [10.13, 2.435, 4.062], [6.482, 10.878, 8.042], [2.963, 1.651, 1.685], [1.639, 2.177, 5.308], [3.412, 6.101, 5.895]]}}, "structure_relaxed_by_dft": {"cubic_cell_side_angstrom": 10.977, "positions_angstrom": {"Al": [[8.839, 5.203, 8.241], [6.188, 9.448, 7.075], [2.235, 5.625, 1.575], [10.867, 2.583, 2.446], [8.762, 8.309, 8.084], [2.461, 1.778, 6.751], [3.164, 10.094, 7.267], [10.967, 1.25, 4.956], [5.625, 9.174, 1.726], [2.756, 8.178, 2.619], [6.137, 4.9, 9.911], [10.358, 5.991, 6.163], [10.264, 9.534, 10.009], [1.488, 7.59, 10.974], [1.107, 7.719, 8.132]], "Hf": [[8.091, 0.634, 7.251], [10.782, 5.992, 3.07], [1.869, 7.209, 5.317], [7.668, 3.711, 1.108], [10.922, 4.402, 0.317], [5.243, 2.295, 5.787], [10.801, 9.951, 2.395], [5.027, 8.827, 4.564], [3.731, 3.229, 0.541], [0.084, 9.859, 6.605], [9.487, 1.161, 0.069]], "La": [[4.57, 8.198, 9.873], [8.246, 3.773, 4.929], [8.509, 8.307, 4.594], [5.972, 1.052, 10.143], [2.919, 0.452, 3.531], [5.683, 6.075, 6.801], [2.662, 4.151, 4.356], [2.647, 4.797, 8.357], [2.059, 0.458, 10.553], [7.293, 0.462, 3.34], [5.667, 6.007, 2.399], [10.512, 2.551, 8.31], [8.415, 7.595, 0.841]], "N": [[0.86, 4.143, 2.347], [8.42, 1.47, 9.173], [7.254, 1.656, 5.696], [1.899, 6.663, 3.227], [10.691, 8.789, 8.349], [5.752, 3.455, 0.059]], "O": [[7.164, 4.853, 8.47], [10.851, 7.992, 5.542], [7.205, 5.53, 0.228], [0.57, 9.025, 0.137], [6.065, 4.178, 5.654], [10.785, 0.227, 9.727], [6.649, 9.769, 5.386], [8.68, 8.626, 9.832], [9.258, 5.982, 4.568], [0.216, 0.948, 1.829], [9.621, 4.356, 6.857], [0.605, 6.322, 0.809], [1.932, 9.691, 2.192], [3.739, 4.76, 2.136], [9.355, 5.358, 1.634], [0.286, 2.542, 10.517], [2.971, 8.793, 4.46], [5.985, 7.706, 0.649], [7.174, 8.906, 2.604], [1.62, 0.176, 7.21], [10.121, 0.9, 6.48], [6.096, 7.103, 4.653], [4.549, 8.927, 6.701], [7.025, 4.017, 2.874], [0.86, 6.206, 7.293], [2.246, 4.573, 10.908], [1.975, 8.694, 6.9], [8.829, 9.673, 6.852], [5.168, 10.181, 0.357], [9.048, 6.713, 7.324], [7.571, 1.507, 1.046], [0.646, 5.41, 4.976], [3.648, 3.258, 6.621], [9.421, 10.21, 0.785], [3.645, 2.069, 9.897], [5.113, 10.413, 3.201], [4.452, 2.309, 4.044], [3.887, 0.63, 6.336], [9.226, 10.385, 3.663], [4.543, 8.06, 2.687], [2.965, 7.347, 0.908], [4.766, 5.763, 9.153], [3.417, 10.052, 9.036], [0.623, 10.645, 4.465], [9.887, 4.815, 9.592], [2.171, 7.239, 9.404], [1.672, 2.784, 7.983], [10.126, 7.968, 2.663], [9.587, 2.948, 1.22], [6.871, 8.058, 7.868], [9.999, 2.313, 3.954], [6.371, 10.87, 8.032], [3.05, 1.676, 1.525], [1.573, 2.09, 5.151], [3.345, 6.006, 5.997]]}}, "run_times": ["melt and quench on the learned potential PET-MAD-S 1.6 (with VASP's single points, to correct its pressure), 6 runs (95 to 100 atoms): 5,133 to 10,401 s each on 4 vCPUs (AMD EPYC).", "r²SCAN+rVV10 relaxation in VASP, 6 runs (95 to 100 atoms): 420 to 2,813 s each on 16 vCPUs (AMD EPYC, Intel Xeon).", "r²SCAN response to a field in VASP, 4 runs (95 to 100 atoms): 1,143 to 2,051 s each on 16 vCPUs (AMD EPYC, Intel Xeon).", "r²SCAN+rVV10 force constants in VASP, 4 runs (95 to 100 atoms): 500 to 1,472 s each on 16 vCPUs (AMD EPYC, Intel Xeon).", "r²SCAN+rVV10 elastic constants in VASP, 6 runs (95 to 100 atoms): 994 to 2,396 s each on 16 vCPUs (AMD EPYC, Intel Xeon).", "HSE06 levels in VASP, 4 runs (95 to 100 atoms): 212 to 767 s each on 16 vCPUs (AMD EPYC).", "r²SCAN optical spectrum in VASP, 4 runs (95 to 100 atoms): 521 to 860 s each on 16 vCPUs (Intel Xeon)."]}